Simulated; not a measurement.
{"property": "how strain changes a hop's barrier", "host": "zinc-blende BAs", "formula": "BAs", "defect": "an interstitial Pd", "symbol": "Pd_i", "method": "Plane-wave PAW DFT, in a supercell of 256 sites with one k-point away from Γ, Gaussian smearing of 0.01 eV and no symmetry, at 0 K and without vibrations, dispersion or spin–orbit coupling. The starts are the lowest form and the highest saddle of the lowest path for long-range travel that a search with elastic bands had found in r²SCAN, without strain and with an older build. r²SCAN relaxed the atoms to 0.005 eV/Å without strain, and to 0.01 at each strain of the series. The saddle, to twice those forces, came from a minimum-mode search that tested its curvature and order once but not its ends, and was mostly followed by relaxations across that mode and our own Newton steps along it. HSE06 and PBEsol each moved the atoms again, without strain. Each method has its own lattice and elastic constants, and its cutoff's middle is 450 eV in r²SCAN, 390 eV in HSE06 and 390 eV in PBEsol. Each relaxed cell was searched for lower electronic states. A strained one starts from the unstrained structure and magnetic order, so another form may come lower under strain. Dipoles come from the stress less the perfect supercell's, averaged over the defect's own symmetry.", "known_error": "This kind missed its check against measurements. The main methods missed five measured migration volumes, all small, by 93% of their mean size on average. Only one was in a host with a gap, germanium, where r²SCAN has the right sign but over twice the size. No saddle's anisotropy was checked. A migration volume can depend on the supercell's size, mostly in oxides and Ge. In r²SCAN a larger supercell changed 13 of 77 migration volumes by over 10% and 0.5 Å³, with a median of 19% among those. Ten of them were among the 32 in oxides, and two among the five in Ge.", "definitions": "Strain and stress are positive in tension. The conventional cell's a lies along x and its b in the plane of x and y, and tensors are listed as xx, yy, zz, yz, xz and xy. The elastic dipole is minus the formation energy's slope in the strain, with the atoms' chemical potentials fixed. The relaxation volume is that energy's slope in the pressure, where 1 Å³ is 6.24 meV/GPa. It's the crystal's change of volume at a fixed number of sites. An atom's listed neighbours are only its nearest, and may leave out bonds that are over about a tenth longer. The barrier is the saddle's energy over the lowest form's, which needn't lie beside it, and leaves out the defect's formation. The migration dipole is the saddle's less the mean over the lowest form's orientations, and a positive migration volume means that pressure raises the barrier. Under biaxial strain the crystal is a film on the named plane with a free face, and under uniaxial stress a bar along the named direction with free sides, both by linear elasticity. Slopes are for the printed orientation under each equivalent plane or direction. The series takes at each sign the one that lowers the energy most, as if the defect could turn, and does so for the form and the saddle separately, so it gives the easiest copy of this hop, which needn't be enough for long-range travel. The barrier's slopes hold only while a strain splits the lowest form's orientations by less than kT.", "notes": ["This charge needn't be the stable one at a given Fermi level."], "host_crystal": {"space_group": "F-43m", "a_b_c_Å": {"r²SCAN": [4.785, 4.785, 4.785], "HSE06": [4.771, 4.771, 4.771], "PBEsol": [4.768, 4.768, 4.768]}, "volume_per_atom_Å3": {"r²SCAN": 13.69, "HSE06": 13.58, "PBEsol": 13.55}, "bulk_modulus_GPa": {"r²SCAN": 140, "HSE06": 146, "PBEsol": 140}, "elastic_constants_in_r²SCAN_GPa": {"C11": 289, "C12": 66, "C44": 157}, "band_gap_eV": {"r²SCAN": 1.38, "HSE06": 1.82, "PBEsol": 1.08}, "gap_under_pressure_meV_per_GPa": {"r²SCAN": -7.0, "HSE06": -6.7, "PBEsol": -7.1}}, "lowest_form": {"charge": 0, "net_spin_μB": 0, "structure_in_r²SCAN": {"point_group_within_0.04_Å": "3m", "in_words": "One Pd lies between the sites, with 3 B at 2.13 Å, 3 As at 2.38 Å, 1 B at 2.47 Å and 3 As at 2.72 Å.", "nearest_atoms_Å": ["Pd 0.00 0.00 0.00", "B 1.03 1.03 1.55", "B 1.03 -1.55 -1.03", "B -1.55 1.03 -1.03", "As -0.24 -0.24 -2.36", "As 2.36 -0.24 0.25", "As -0.24 2.36 0.24", "B -1.43 -1.43 1.43", "As -0.21 -0.21 2.71", "As -0.21 -2.71 0.21", "As -2.71 -0.21 0.21"]}, "Bader_charges_and_volumes_in_r²SCAN": "Pd -0.19 e and 13.9 Å³; the perfect host's As -0.21 e and 18.7 Å³; the perfect host's B +0.21 e and 8.7 Å³", "elastic_dipole_eV": {"r²SCAN": [17.1, 17.1, 17.1, 1.7, 1.7, -1.7], "HSE06": [16.9, 16.9, 16.9, 1.6, 1.6, -1.6], "PBEsol": [16.3, 16.3, 16.3, 1.5, 1.5, -1.5]}, "relaxation_volume_Å3": {"r²SCAN": 19.6, "HSE06": 18.6, "PBEsol": 18.6}}, "saddle": {"charge": 0, "net_spin_μB": 0, "structure_in_r²SCAN": {"point_group_within_0.04_Å": "mm2", "in_words": "One Pd lies between the sites, with 4 As at 2.28 to 2.34 Å and 6 B at 2.33 to 2.57 Å.", "nearest_atoms_Å": ["Pd 0.00 0.00 0.00", "As -1.37 -1.36 -1.22", "As 1.37 1.37 -1.22", "B 0.00 0.00 -2.33", "As -1.30 1.30 1.44", "As 1.30 -1.30 1.44", "B 0.02 2.45 0.11", "B -2.44 -0.01 0.11", "B -0.01 -2.45 0.11", "B 2.45 0.02 0.11", "B 0.00 0.00 2.57"]}, "Bader_charges_and_volumes_in_r²SCAN": "Pd -0.11 e and 14.1 Å³", "elastic_dipole_eV": {"r²SCAN": [16.2, 16.2, 16.3, 0.0, 0.0, 2.5], "HSE06": [16.3, 16.3, 16.3, 0.0, 0.0, 2.0], "PBEsol": [15.1, 15.1, 15.1, 0.0, 0.0, 0.0]}, "relaxation_volume_Å3": {"r²SCAN": 18.5, "HSE06": 18.0, "PBEsol": 17.3}}, "hop": {"largest_moves_between_its_ends": "Pd by (2.0, -2.4, -0.4) Å", "barrier_eV": {"r²SCAN": 1.06, "HSE06": 1.08, "PBEsol": 0.99}, "migration_dipole_eV": {"r²SCAN": [-0.9, -0.9, -0.9, 0.0, 0.0, 2.5], "HSE06": [-0.6, -0.6, -0.6, 0.0, 0.0, 2.0], "PBEsol": [-1.1, -1.1, -1.1, 0.0, 0.0, 0.0]}, "migration_volume_Å3": {"r²SCAN": -1.0, "HSE06": -0.7, "PBEsol": -1.3}, "slopes_of_the_barrier": {"meV_per_%_of_biaxial_strain": {"(0 0 1), (0 1 0), (1 0 0)": {"r²SCAN": 14, "HSE06": 9, "PBEsol": 17}}, "meV_per_%_of_strain_under_uniaxial_stress": {"[1 1 0]": {"r²SCAN": -18, "HSE06": -16, "PBEsol": 8}, "[1 -1 0]": {"r²SCAN": 33, "HSE06": 25, "PBEsol": 8}, "[1 0 -1], [0 1 1], [0 1 -1], [1 0 1]": {"r²SCAN": 7, "HSE06": 5, "PBEsol": 8}}}, "classical_rates_with_an_assumed_prefactor_of_1e13_per_s": {"at_400_°C": {"log10_of_hops_per_s": {"r²SCAN": 5.1, "HSE06": 4.9, "PBEsol": 5.6}, "factor_at_1_GPa_of_pressure": {"r²SCAN": 1.1, "HSE06": 1.1, "PBEsol": 1.2}, "range_of_the_methods_in_decades": 0.7}}}, "agreement_of_the_methods": "Each of the defect's volumes and slopes has 3 methods. Of the 7 that aren't close to zero, they differ on the sign of 1 (the uniaxial slope for the barrier on [1 1 0]), and their range is a median 45% of the largest size.", "series_in_r²SCAN": {"hydrostatic_pressure": {"volume_change_%": [-1.5, 0.0, 1.5], "pressure_GPa": [2.18, 0.0, -2.04], "lowest_form": {"change_in_formation_energy_meV": [262, 0, -253], "mean_distance_from_Pd_to_its_3_nearest_B_Å": [2.127, 2.131, 2.135]}, "saddle": {"change_in_formation_energy_meV": [248, 0, -240], "mean_distance_from_Pd_to_its_4_nearest_As_Å": [2.303, 2.311, 2.32]}, "barrier_eV": [1.045, 1.059, 1.072]}, "biaxial_strain_on_(0 0 1)_unless_another_is_named": {"strain_%": [-2.0, -1.0, 0.0, 1.0, 2.0], "stress_GPa": [-7.02, -3.38, 0.0, 3.12, 6.01], "volume_change_per_unit_strain": 1.54, "lowest_form": {"change_in_formation_energy_meV": [545, 268, 0, -260, -512], "mean_distance_from_Pd_to_its_3_nearest_B_Å": [2.129, 2.129, 2.131, 2.136, 2.141]}, "saddle": {"plane": ["(0 0 1)", "(0 0 1)", null, "(0 1 0)", "(0 1 0)"], "change_in_formation_energy_meV": [490, 248, 0, -253, -508], "mean_distance_from_Pd_to_its_4_nearest_As_Å": [2.296, 2.303, 2.311, 2.32, 2.33]}, "barrier_eV": [1.004, 1.038, 1.059, 1.067, 1.063]}, "uniaxial_stress_along_[1 1 0]_unless_another_is_named": {"strain_%": [-1.0, 0.0, 1.0], "stress_GPa": [-3.29, 0.0, 3.1], "volume_change_per_unit_strain": 0.76, "lowest_form": {"direction": ["[1 1 0]", null, "[1 -1 0]"], "change_in_formation_energy_meV": [108, 0, -148], "mean_distance_from_Pd_to_its_3_nearest_B_Å": [2.132, 2.131, 2.136]}, "saddle": {"direction": ["[1 -1 0]", null, "[1 1 0]"], "change_in_formation_energy_meV": [85, 0, -162], "mean_distance_from_Pd_to_its_4_nearest_As_Å": [2.312, 2.311, 2.32]}, "barrier_eV": [1.036, 1.059, 1.045]}}, "run_times": ["r²SCAN relaxation and search for lower states of the perfect supercell, in the DFT code (256 atoms): 276 s on 16 vCPUs (AMD EPYC).", "r²SCAN relaxation and search for lower states, in the DFT code (257 atoms): 635 s on 16 vCPUs (AMD EPYC 9755).", "r²SCAN relaxations and searches for lower states under strain of the perfect supercell, in the DFT code, 5 runs (256 atoms): 374 to 2,230 s each on 16 vCPUs (AMD EPYC, Intel Xeon).", "r²SCAN relaxations and searches for lower states under strain, in the DFT code (257 atoms): 3,753 s on 16 vCPUs (Intel Xeon 6975P-C).", "r²SCAN saddle search and search for lower states, in the DFT code (257 atoms): 2,463 s on 16 vCPUs (AMD EPYC 9755).", "r²SCAN saddle searches and searches for lower states under strain, in the DFT code (257 atoms): 3,729 s on 16 vCPUs (Intel Xeon 6975P-C).", "HSE06 relaxation and search for lower states of the perfect supercell, in the DFT code (256 atoms): 41 s on one H200.", "HSE06 relaxation and search for lower states, in the DFT code (257 atoms): 52 s on one H100.", "HSE06 saddle search and search for lower states, in the DFT code (257 atoms): 56 s on one H100.", "PBEsol relaxation and search for lower states of the perfect supercell, in the DFT code (256 atoms): 328 s on 16 vCPUs (AMD EPYC 9755).", "PBEsol relaxation and search for lower states, in the DFT code (257 atoms): 259 s on 16 vCPUs (Intel Xeon 6975P-C).", "PBEsol saddle search and search for lower states, in the DFT code (257 atoms): 290 s on 16 vCPUs (Intel Xeon 6975P-C)."]}